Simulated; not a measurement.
{"formula": "PrCr2B6", "space_group": "Immm", "property": "electron–phonon coupling and superconductivity", "method": {"name": "An attempt at harmonic phonons and their coupling to the electrons by linear response in r²SCAN, without spin–orbit coupling, and then at the isotropic Eliashberg equations, with an assumed μ* of 0.13, the conventional value (arXiv:cond-mat/9604124), which we take at the phonons' root mean square energy", "program": "our DFT code", "known_error": "In our tests on 39 superconductors it gave 0.3 to 5.5 times the measured transition temperature, and typically 1.3 times, on 20 its λ was typically 1.5 times the value inferred from experiment, and a few metals that hardly superconduct, or don't, got transitions of up to 12 K, but no crystal in those tests has 4f moments."}, "notes": ["The 4f moments of Pr, which would break the pairs and could remove any transition, are left out.", "The remaining notes are on the crystal's structure and ground state.", "Pr is calculated as trivalent, with its 4f electrons held in the core, so their moment and levels are left out. Its PAW file is pslibrary's, regenerated with an added f projector that was set by agreement with VASP.", "r²SCAN puts the magnetic metals Cr, Fe and Co too low in energy beside many of their compounds, so one that has been made can seem unstable, most of all where that element is among its competing phases.", "r²SCAN can give a metal moments that are too large, or that the real one lacks, and can choose the wrong order."], "caution": "Some of these results are doubtful; see the notes after them.", "values": {"electron_phonon_coupling_lambda": null, "superconducting_temperature_without_4f_moments_K": null}, "structure": {"cell": {"a": 3.126, "b": 6.643, "c": 8.335}, "sites": [["Pr", "2a", 0, 0, 0], ["Cr", "4j", 0.5, 0, 0.3453], ["B", "4h", 0, 0.1374, 0.5], ["B", "8l", 0, 0.2337, 0.3022]], "relaxed_in": "r²SCAN", "starting_structure": "a calculated one from the Materials Project"}, "ground_state": {"method": "r²SCAN", "program": "our DFT code", "energy_above_hull_meV_per_atom": 27, "magnetic_order_without_4f_moments": "antiferromagnetic"}, "notes_on_the_results": {"notes": ["No value is given. The ground state has moments, which a run in PBEsol didn't keep, and this calculation is of the crystal without them.", "The run's numbers follow all the same. They may be far off.", "Our DFT code relaxed the crystal again in r²SCAN, where its volume is 1.5% smaller. Linear response gave its harmonic phonons and their coupling to the electrons, on a mesh that stands for a supercell 13 Å wide. The electrons' smearing of 0.4 eV, with which the phonons were calculated, can hide a weak charge-density wave. For the sums over the Fermi surface, the phonons and their coupling were interpolated onto a much denser mesh.", "Coupling: λ = 0.39, with 0.47 states per eV per atom at r²SCAN's Fermi level. The density of states is averaged over much less than 0.1 eV, and a mean over that range differs from it. The phonons that couple have a logarithmic mean of 42.1 meV and a root mean square of 53.1 meV, so λ⟨ω²⟩ = 1093 meV². That product goes inversely as the mass of the atoms that move, so it weighs light atoms most, and compares the strength of scattering only between crystals of like masses. The highest phonon is 104.4 meV.", "Phonons under 39.3 meV give half of λ. By wavevector, the 46% of the zone that couples most strongly gives half. The three lowest of the 27 branches give 12%. By the atoms that move, Pr gives 0.04, Cr gives 0.17 and B gives 0.17.", "Transition: the isotropic Eliashberg equations give 0.59 K with an assumed repulsion of μ* = 0.13 at the phonons' root mean square energy, 1.5 K with 0.10 and 0.17 K with 0.16. McMillan's formula gives 0.70 K, and Allen and Dynes's 0.71 K.", "The anisotropic equations, which let the gap vary over the Fermi surface as it can in a clean crystal, and follow the density of states away from the Fermi level, give 0.96 K. At a quarter of that temperature, the middle 90% of the states at the Fermi level have gaps of 0.079 to 0.188 meV, a spread of 83% of their mean. With a transition under 1 K, that spread is unsure, and isn't among the values.", "The coupling makes the electrons 1 + λ = 1.39 times as heavy, and with that their heat capacity over the temperature is γ = 13.85 mJ/(mol K²) per formula unit. The bands alone give a plasma energy of E = 4.2 eV and a Fermi speed of v = 0.37 × 10⁶ m/s, in the mean over directions. Without defects, the London penetration depth is then ħc√(1 + λ)/E = 55 nm. Mitrović's fit gives a superconducting gap of Δ = 0.0903 meV for the isotropic transition, and so a coherence length of ħv/(πΔ(1 + λ)) = 616 nm.", "With an eighth of the points on the mesh for the Fermi surface, λ comes out within 1%, and the transition within 0.1 K. The density of states on the mesh for the Fermi surface is 3% above the converged one, so λ is probably about as much too high. The figure that is given for the states at the Fermi level is the converged one, and not the mesh's. The phonons' own mesh wasn't refined."]}, "run_times": {"this_property": ["Our DFT code, r²SCAN single point, 2 runs (9 atoms): 3 s (135 k-points) and 18 s (1,152 k-points) on 4 vCPUs.", "Our DFT code, r²SCAN relaxation (9 atoms, 432 k-points, 6 steps): 7 s on 16 vCPUs (Intel Xeon).", "Our DFT code, r²SCAN DFPT electron–phonon coupling with its ground state, Boltzmann resistivity and Eliashberg equations (9 atoms, 648 k-points, 24-point q-mesh, 8,232-point fine k- and q-mesh): 27 min on 60 vCPUs (Intel Xeon).", "Together these used 27 vCPU-hours."]}}